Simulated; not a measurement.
{"formula": "SrRuO4F", "space_group": "C2/m", "property": "magnetic ordering temperature, exchange couplings and magnons", "method": {"name": "r²SCAN fit to collinear orders' energies, with a classical Monte Carlo", "program": "The DFT code and UppASD 6.0.2", "known_error": "On insulators in our tests, it came within a quarter of the measured ordering temperature for 8 of 17, and was mostly too high."}, "notes": ["The couplings are from the energies of collinear orders, with the relaxed crystal held. 16 runs were made, in cells of up to 28 atoms. The k-meshes have 40 to 75 points.", "The magnons are from linear spin-wave theory without anisotropy.", "The Curie–Weiss temperature is much rougher than an ordering temperature, and can have the wrong sign where couplings compete.", "A coupling's neighbours are the number of such pairs that an atom of its first site has, on average.", "With the same couplings, quantum spins S would have mean-field and Curie–Weiss temperatures (S + 1)/S times as large as these classical ones.", "The remaining notes are on the crystal's structure and ground state.", "r²SCAN can choose the wrong magnetic order, or give one to a crystal that really has none."], "caution": "The crystal's structure or ground state is in some doubt; see the notes after the results.", "values": {"neel_temperature_K": 17, "mean_field_temperature_K": 48, "curie_weiss_temperature_K": -32, "model_keeps_the_order": true, "magnon_bandwidth_meV": 24, "fastest_magnon_speed_km_per_s": 6.9, "slowest_magnon_speed_km_per_s": 5.2, "mean_spins_with_what_they_induce_μB": {"Ru": 1.0}, "chief_couplings": [{"pair": "Ru–Ru", "distance_Å": 4.55, "neighbours": 1, "spins": "opposed", "J_meV": -8.8}, {"pair": "Ru–Ru", "distance_Å": 4.85, "neighbours": 1, "spins": "opposed", "J_meV": -0.5}, {"pair": "Ru–Ru", "distance_Å": 5.21, "neighbours": 2, "spins": "parallel", "J_meV": 0.04}, {"pair": "Ru–Ru", "distance_Å": 5.81, "neighbours": 4, "spins": "opposed", "J_meV": -0.23}, {"pair": "Ru–Ru", "distance_Å": 5.84, "neighbours": 2, "spins": "parallel", "J_meV": 1.0}]}, "structure": {"cell": {"a": 8.531, "b": 7.898, "c": 7.286, "beta": 99.05}, "sites": [["Sr", "4i", 0.1995, 0, 0.1509], ["Ru", "4i", 0.3238, 0, 0.7306], ["O", "4i", 0.2156, 0, 0.5131], ["O", "4i", 0.4826, 0, 0.3159], ["O", "8j", 0.1681, 0.3215, 0.128], ["F", "4i", 0.0748, 0, 0.8254]], "relaxed_in": "r²SCAN", "starting_structure": "a calculated one from the Alexandria database"}, "ground_state": {"method": "r²SCAN", "program": "dft", "energy_above_hull_meV_per_atom": 147, "magnetic_order": "antiferromagnetic"}, "notes_on_the_results": {"notes": ["They are fitted to E = −Σ J e·e over pairs of unit vectors, so a positive J favours parallel spins. There are 7 couplings, out to 7.3 Å, which take in those of longer bonds. Of the couplings, 2 are too small to tell from none, and taken as none. The fit misses the energies by 0.03 meV per spin, where those energies span 11 meV per spin.", "All of one atom's couplings add up to: Ru +12.3 meV. In such a sum each counts as positive where it favours this order. In the model, parallel spins lie 10 meV per spin above this order, with the structure held.", "In the model this order is stable against every small turn, so no spiral, canting or other order lies lower.", "The remaining notes are on the crystal's structure and ground state.", "The crystal's relaxation moved far from the starting structure.", "Against the structure on which the magnetic orders were first compared, the lowest one's relaxation strains the crystal by up to 1.4% and shifts atoms by up to 0.09 Å.", "Without a U, the gap in r²SCAN of a compound with moments on an open d shell can be several times too narrow.", "The ground state leaves out spin–orbit coupling, which is strong on Ru, and can change or remove the moments, and with them the order and any gap."]}, "run_times": {"this_property": ["r²SCAN single point, 14 runs (28 atoms, spin-polarised): from 11 s (48 k-points) to 30 s (40 k-points) on 16 vCPUs, summing to 4.0 min.", "r²SCAN single point, 2 runs (14 atoms, 75 k-points, spin-polarised): 22 to 29 s each on 4 vCPUs (AMD EPYC).", "UppASD, classical Heisenberg Monte Carlo temperature scan with the model's ground state and spin waves (4 spins and 20 couplings per cell, supercells of some thousands of spins): 25 s on 16 vCPUs (AMD EPYC).", "Together these used 75 vCPU-minutes."]}}